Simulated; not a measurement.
{"formula": "CaMg4Ag2", "space_group": "P4_2/mnm", "property": "Bader charges", "method": {"name": "r²SCAN, with Bader's analysis of the density", "program": "our DFT code", "known_error": "In our tests on over 100 crystals, our DFT code's and VASP's mean charges of an element differed by 0.01 e in the median, and by about 0.3 e at most, in perchlorates, where our DFT code's match a calculation with all the electrons."}, "notes": ["A Bader charge is not an oxidation state: in a salt it's usually smaller, and in an alloy it also counts how the atoms share the space.", "Our own script averages the atoms' charges, and gives any maximum of the density on a bond between two like atoms of a non-metal or metalloid to those atoms.", "Electrons between the atoms, as in an electride, count as an atom's unless the density has a maximum there."], "structure": {"cell": {"a": 8.262, "c": 4.66}, "sites": [["Ca", "2a", 0, 0, 0], ["Mg", "8i", 0.1559, 0.593, 0], ["Ag", "4f", 0.2749, 0.2749, 0]], "relaxed_in": "r²SCAN", "starting_structure": "a calculated one from the Alexandria database"}, "values": {"mean_charges_e": {"Ca": 1.4, "Mg": 1.18, "Ag": -3.06}, "mean_basin_volumes_Å3": {"Ca": 16.6, "Mg": 10.5, "Ag": 50.3}}, "ground_state": {"method": "r²SCAN", "program": "our DFT code", "energy_above_hull_meV_per_atom": 8, "magnetic_order": "none"}, "run_times": {"this_property": ["Our DFT code, r²SCAN single point with Bader charges (14 atoms, 300 k-points): 45 s on 4 vCPUs (AMD EPYC)."]}}